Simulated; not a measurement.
{"formula": "TiRhPdAl", "space_group": "I-4m2", "property": "relaxed structure and formation energy", "method": {"name": "r²SCAN", "program": "dft", "known_error": "On alloys and other crystals with few anions or none in our tests, it missed measured formation enthalpies by 0.05 eV per atom and volumes by 1.5% on average. Its competing phases and elements may have used any of our builds. Put on one zero, their energies agreed within 0.13 meV per atom in nine of ten, but about one magnetic run in fifty ended in another state."}, "notes": ["A learned potential took the relaxation's first steps, and DFT finished it. No distortion of lower symmetry was looked for, except any that an order of spins or orbitals brings, so the crystal may be unstable against one.", "The hull is built from a list of measured and predicted phases of these elements, in the same method. Most of those were relaxed by a learned potential and then loosely by DFT, which in a few left the potential's cell as it was.", "In our tests the cohesive energies of 22 transition metals missed by 0.4 eV per atom on average, and a compound carries its elements' errors in proportion.", "The states at the Fermi level are averaged over about 0.1 eV.", "The formation energy is relative to ω-Ti (lower in r²SCAN than its usual form), fcc Rh, fcc Pd (ferromagnetic in r²SCAN, unlike the real metal; the moments lower that metal by about 10 meV per Pd atom) and fcc Al.", "Our list of phases has no other structure of this formula, so none was compared."], "values": {"formation_energy_eV_per_atom": -0.898, "energy_above_hull_meV_per_atom": 27, "cohesive_energy_eV_per_atom": 5.35, "band_gap_eV": 0.0, "states_at_fermi_level_per_eV_per_atom": 0.3, "unenhanced_sommerfeld_coefficient_mJ_per_K2_per_mol_of_atoms": 0.71, "density_g_per_cm3": 8.18, "volume_Å3_per_atom": 14.42, "magnetic_order": "none", "dimensions_of_bonding": 3, "is_polar": false, "nearest_neighbours_Å": {"Rh–Al": 2.68, "Ti–Pd": 2.68, "Ti–Rh": 2.68}, "neighbours": {"Ti": "4 Rh at 2.68 Å, 4 Pd at 2.68 Å and 4 Al at 2.86 Å [cuboctahedron]", "Rh": "4 Ti at 2.68 Å, 4 Al at 2.68 Å and 4 Pd at 2.86 Å [cuboctahedron]", "Pd": "4 Ti at 2.68 Å, 4 Al at 2.68 Å and 4 Rh at 2.86 Å [cuboctahedron]", "Al": "4 Rh at 2.68 Å, 4 Pd at 2.68 Å and 4 Ti at 2.86 Å [cuboctahedron]"}, "lowest_mixture_of_other_formulas": [{"formula": "Pd2TiAl", "space_group": "Fm-3m", "share_of_atoms": 0.5, "formation_energy_eV_per_atom": -0.774, "structure_is_from": "the Materials Project"}, {"formula": "Rh2TiAl", "space_group": "I4/mmm", "share_of_atoms": 0.5, "formation_energy_eV_per_atom": -1.077, "structure_is_from": "OQMD"}], "energy_above_that_mixture_meV_per_atom": 27}, "structure": {"cell": {"a": 4.041, "c": 7.066}, "sites": [["Ti", "2a", 0, 0, 0], ["Rh", "2c", 0, 0.5, 0.25], ["Pd", "2d", 0, 0.5, 0.75], ["Al", "2b", 0, 0, 0.5]], "relaxed_in": "r²SCAN", "before_relaxation": {"source": "a calculated one from the Alexandria database", "space_group": "I-4m2", "cell": {"a": 4.067, "c": 7.112}, "sites": [["Ti", "2a", 0, 0, 0], ["Rh", "2c", 0, 0.5, 0.25], ["Pd", "2d", 0, 0.5, 0.75], ["Al", "2b", 0, 0, 0.5]]}}, "notes_on_the_results": {"notes": ["No lower state came from starting with parallel or opposed spins."]}, "run_times": {"relaxation_and_ground_state": ["The learned potential PET-MAD, first guess at the structure, which DFT may not use (4 atoms): 13 s on 4 vCPUs (AMD EPYC).", "r²SCAN single point, 8 runs: from 6 s (4 atoms, 144 k-points, spin-polarised) to 31 s (8 atoms, 288 k-points, spin-polarised, light settings) on 4 vCPUs (AMD EPYC), summing to 1.9 min.", "r²SCAN relaxation (4 atoms, 9×9×9 k-mesh, 7 steps): 12 s on 4 vCPUs (AMD EPYC).", "r²SCAN relaxation (4 atoms, 3,888 k-points, 5 steps): 17 s on 16 vCPUs (AMD EPYC).", "r²SCAN single point with band energies (4 atoms, 800 k-points, bands at 301 k-points): 16 s on 4 vCPUs (AMD EPYC).", "Together these used 15 vCPU-minutes."]}}